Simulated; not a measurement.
{"formula": "Sr3Cu2Fe2O5S2", "space_group": "I4/mmm", "property": "electric field gradients and quadrupole couplings", "method": {"name": "r²SCAN", "program": "dft", "known_error": "In our tests on 74 crystals, none a known magnet or with a U, 83 quadrupole couplings lay typically 10% from the measured ones, but small ones can be far off, and in four salts with nearly degenerate d orbitals Fe's Mössbauer splittings were mostly 1.6 to 3 times too large."}, "notes": ["The gradients are for atoms at rest. Vzz is the tensor's principal value of largest size. A coupling is the size of eQVzz/h, for the isotope's tabulated quadrupole moment Q (Stone, IAEA, INDC(NDS)-0833, 2021). A site's number counts its element's sites in the structure's order.", "The gradients are those of the magnetic state, whose order, uneven filling of the orbitals or slight distortion can give a site a gradient or an asymmetry that the structure's symmetry forbids. Where it makes a site's atoms differ, the largest is given. An NQR line leaves out the hyperfine field of that order, which would split it.", "The remaining notes are on the crystal's structure and ground state.", "r²SCAN can choose the wrong magnetic order, or give one to a crystal that really has none."], "caution": "Some of these results are doubtful; see the notes after them.", "structure": {"cell": {"a": 3.901, "c": 26.473}, "sites": [["Sr", "2a", 0, 0, 0], ["Sr", "4e", 0, 0, 0.1415], ["Cu", "4d", 0, 0.5, 0.25], ["Fe", "4e", 0, 0, 0.4291], ["O", "2b", 0, 0, 0.5], ["O", "8g", 0, 0.5, 0.0811], ["S", "4e", 0, 0, 0.3028]], "relaxed_in": "r²SCAN", "starting_structure": "a calculated one from the Materials Project"}, "values": {"sites": {"Sr1": {"Vzz_1e21_V_per_m2": 0.34, "asymmetry": 0.0, "isotope": "87Sr", "quadrupole_coupling_size_MHz": 2.52, "highest_NQR_line_MHz": 0.419}, "Sr2": {"Vzz_1e21_V_per_m2": -1.16, "asymmetry": 0.0, "isotope": "87Sr", "quadrupole_coupling_size_MHz": 8.52, "highest_NQR_line_MHz": 1.42}, "Cu": {"Vzz_1e21_V_per_m2": 0.169, "asymmetry": 0.01, "Vzz_axis": "along c", "isotope": "63Cu", "quadrupole_coupling_size_MHz": 0.898, "highest_NQR_line_MHz": 0.449}, "Fe": {"Vzz_1e21_V_per_m2": 5.83, "asymmetry": 0.0}, "O1": {"Vzz_1e21_V_per_m2": 5.53, "asymmetry": 0.0, "isotope": "17O", "quadrupole_coupling_size_MHz": 3.42, "highest_NQR_line_MHz": 1.03}, "O2": {"Vzz_1e21_V_per_m2": 5.38, "asymmetry": 0.88, "isotope": "17O", "quadrupole_coupling_size_MHz": 3.33, "highest_NQR_line_MHz": 0.898}, "S": {"Vzz_1e21_V_per_m2": 1.39, "asymmetry": 0.0, "isotope": "33S", "quadrupole_coupling_size_MHz": 2.34, "highest_NQR_line_MHz": 1.17}}}, "ground_state": {"method": "r²SCAN", "program": "dft", "energy_above_hull_meV_per_atom": 0, "magnetic_order": "antiferromagnetic"}, "notes_on_the_results": {"notes": ["By Löwdin's projections, Cu's d orbitals hold 9.83 electrons, and dxy + dx²−y² − (dxz + dyz)/2 − dz² is +0.01, with z along the axis of Vzz. These counts move charge from anions to cations, so they compare only between sites with like neighbours, and to about 0.03 electron. A positive imbalance makes Vzz more positive, but uneven p orbitals, which aren't counted, often outweigh it.", "Where the asymmetry is near 1, Vzz's sign and axis say little.", "The remaining notes are on the crystal's structure and ground state.", "Without a U, the gap in r²SCAN of a compound with moments on an open d shell can be several times too narrow."]}, "run_times": {"this_property": ["r²SCAN single point with electric field gradients (28 atoms, 100 k-points, spin-polarised): 30 s on 16 vCPUs (AMD EPYC).", "r²SCAN single point (28 atoms, 100 k-points, spin-polarised): 52 s on 16 vCPUs (AMD EPYC).", "Together these used 22 vCPU-minutes."]}}